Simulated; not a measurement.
{"formula": "AgCuZrS3", "space_group": "Cmcm", "property": "phonon spectrum", "method": {"name": "harmonic phonons by finite displacements in r²SCAN", "program": "Our DFT code for the forces and phonopy 4.13 for the interpolation, with our own scripts for the force constants and sums", "known_error": "In our tests of r²SCAN, 11 of 136 crystals with a measured structure had an imaginary mode, and in 7 crystals whose lowest mode was at 20i to 73i cm⁻¹, VASP's lay within 9 cm⁻¹ of it."}, "notes": ["The force constants are from frozen waves at 6 distinct wavevectors, on a superlattice that is at least 7 Å across.", "The LO–TO splitting is from Born charges and ε∞ found by perturbation theory in our DFT code with r²SCAN.", "The optical frequencies at Γ are without the shift of the longitudinal modes.", "The zone's boundary is listed only where a wave doubles the cell.", "The dispersion's lines are in the reciprocal axes of the conventional cell, and run from Γ up to the wave that doubles the primitive cell. A point with * is interpolated, which is least sure for the lowest branches, and can make a real mode imaginary. At ζ = 0 the longitudinal modes have their shift for that direction. On a superlattice under 10 Å across, a low mode with * can be off by half or more, as one was in our test of HfVGe.", "A negative frequency is an imaginary one.", "Wavevectors q are in the reciprocal axes of the conventional cell. After ≡ comes the shortest equivalent one.", "The remaining notes are on the crystal's structure and ground state.", "r²SCAN puts Cu's and Ag's filled d levels too high, so such a compound's gap is typically 0.6 to 1.1 eV too narrow, and can close."], "caution": "Some of these results are doubtful; see the notes after them.", "structure": {"cell": {"a": 3.667, "b": 12.4, "c": 9.84}, "sites": [["Ag", "4c", 0, 0.2382, 0.25], ["Cu", "4c", 0, 0.5346, 0.25], ["Zr", "4a", 0, 0, 0], ["S", "4c", 0, 0.9161, 0.25], ["S", "8f", 0, 0.3631, 0.5591]], "relaxed_in": "r²SCAN", "starting_structure": "a calculated one from the Open Quantum Materials Database"}, "values": {"has_imaginary_modes": true, "most_imaginary_frequency_cm-1": -26, "most_imaginary_at": "q = (1, 0, 0) ≡ (0, 1, 0)", "highest_frequency_cm-1": 340, "optical_frequencies_at_gamma_cm-1": [22, 28, 36, 43, 46, 50, 58, 59, 75, 75, 79, 94, 101, 120, 125, 135, 165, 184, 213, 221, 224, 238, 241, 244, 257, 261, 279, 285, 288, 306, 306, 332, 332], "highest_longitudinal_frequency_at_gamma_cm-1": 334, "frequencies_at_zone_boundary_cm-1": {"q = (1, 0, 0) ≡ (0, 1, 0)": [-26, -22, 25, 27, 30, 33, 42, 47, 54, 69, 77, 78, 78, 80, 98, 109, 120, 123, 137, 166, 186, 204, 219, 224, 240, 242, 244, 247, 257, 283, 284, 288, 316, 321, 329, 340], "q = (1/2, 1/2, 0)": [18, 22, 38, 40, 43, 45, 48, 61, 70, 74, 75, 96, 98, 106, 110, 147, 177, 180, 195, 212, 220, 222, 228, 244, 251, 255, 263, 266, 269, 279, 302, 305, 309, 312, 313, 320], "q = (1/2, 1/2, 1/2)": [20, 20, 42, 42, 45, 45, 66, 66, 73, 73, 99, 99, 104, 104, 114, 114, 178, 178, 215, 215, 225, 225, 232, 232, 258, 258, 262, 262, 270, 270, 304, 304, 310, 310, 316, 316], "q = (0, 0, 1/2)": [21, 21, 28, 28, 40, 40, 45, 45, 58, 58, 77, 77, 93, 93, 104, 104, 128, 128, 144, 144, 215, 215, 233, 233, 249, 249, 254, 254, 280, 280, 283, 283, 312, 312, 332, 332], "q = (1, 0, 1/2) ≡ (0, 1, 1/2)": [23, 23, 25, 25, 40, 40, 44, 44, 71, 71, 78, 78, 90, 90, 105, 105, 131, 131, 140, 140, 209, 209, 235, 235, 238, 238, 248, 248, 261, 261, 290, 290, 318, 318, 334, 334]}, "dispersion_cm-1": {"(ζ, 0, 0)": {"ζ = 0": [0, 0, 0, 22, 34, 36, 43, 46, 50, 58, 59, 75, 76, 79, 94, 101, 121, 125, 165, 184, 213, 218, 224, 238, 241, 244, 257, 261, 279, 285, 288, 292, 306, 306, 332, 332], "ζ = 1/2*": [15, 24, 40, 41, 43, 44, 47, 64, 70, 72, 76, 96, 98, 106, 110, 147, 177, 180, 195, 210, 220, 228, 228, 244, 247, 255, 261, 268, 270, 278, 304, 307, 308, 309, 313, 320], "ζ = 1": [-26, -22, 25, 27, 30, 33, 42, 47, 54, 69, 77, 78, 78, 80, 98, 109, 120, 123, 137, 166, 186, 204, 219, 224, 240, 242, 244, 247, 257, 283, 284, 288, 316, 321, 329, 340]}, "(0, ζ, 0)": {"ζ = 0": [0, 0, 0, 22, 28, 36, 43, 46, 50, 59, 75, 75, 77, 79, 94, 101, 121, 125, 135, 167, 184, 213, 221, 224, 238, 241, 244, 257, 267, 279, 286, 288, 306, 332, 332, 334], "ζ = 1/2*": [-18, 13, 23, 24, 26, 37, 43, 48, 53, 64, 65, 74, 80, 83, 100, 100, 122, 124, 136, 166, 185, 208, 222, 223, 239, 242, 243, 255, 256, 283, 285, 288, 313, 322, 331, 339], "ζ = 1": [-26, -22, 25, 27, 30, 33, 42, 47, 54, 69, 77, 78, 78, 80, 98, 109, 120, 123, 137, 166, 186, 204, 219, 224, 240, 242, 244, 247, 257, 283, 284, 288, 316, 321, 329, 340]}, "(0, 0, ζ)": {"ζ = 0": [0, 0, 0, 22, 28, 37, 43, 50, 58, 59, 75, 75, 79, 89, 101, 121, 125, 135, 136, 165, 213, 221, 224, 238, 241, 244, 250, 261, 276, 279, 285, 288, 306, 317, 332, 332], "ζ = 1/4*": [13, 16, 22, 30, 32, 42, 44, 56, 58, 59, 66, 75, 78, 95, 100, 120, 123, 133, 138, 157, 213, 218, 228, 237, 244, 246, 252, 259, 275, 281, 284, 286, 308, 316, 332, 332], "ζ = 1/2": [21, 21, 28, 28, 40, 40, 45, 45, 58, 58, 77, 77, 93, 93, 104, 104, 128, 128, 144, 144, 215, 215, 233, 233, 249, 249, 254, 254, 280, 280, 283, 283, 312, 312, 332, 332]}}, "density_of_states": {"bin_width_cm-1": 20, "percent_of_modes": [1, 10, 9, 8, 8, 6, 3, 3, 3, 2, 4, 10, 9, 7, 4, 10, 3], "percent_imaginary": 0.1}, "mean_frequency_cm-1": null, "zero_point_energy_meV_per_atom": null, "vibrational_entropy_J_per_K_mol_atoms": null, "isochoric_heat_capacity_J_per_K_mol_atoms": null}, "ground_state": {"method": "r²SCAN", "program": "our DFT code", "energy_above_hull_meV_per_atom": 31, "magnetic_order": "none"}, "notes_on_the_results": {"notes": ["There are imaginary modes at 1 of the 6 wavevectors that were calculated. The lowest calculated mode is 26i cm⁻¹ at the zone-boundary point q = (1, 0, 0) ≡ (0, 1, 0). It has 40% of its kinetic energy on S, 33% on Zr, 16% on Cu and 11% on Ag, and moves the atoms mostly along a. So the crystal would distort at 0 K, unless zero-point motion prevents it. Heat can make such a structure stable, which harmonic phonons can't show.", "The sums over the modes don't count as values, since they need every mode to be real. With every imaginary mode, which is 0.1% of all, taken as a real one of the same size, the sums over the zone give a mean frequency of 168 cm⁻¹, a zero-point energy of 31.3 meV per atom, and at 298 K an entropy of 37.7 and a heat capacity of 23.2 J/(K·mol of atoms)."]}, "run_times": {"this_property": ["Our DFT code, r²SCAN single point (12 atoms, 320 k-points): 35 s on 4 vCPUs (Intel Xeon).", "Our DFT code, r²SCAN single point, 54 runs: from 13 s (12 atoms, 320 k-points) to 5.1 min (24 atoms, 160 k-points) on 16 vCPUs, summing to 58 min.", "Our DFT code, r²SCAN DFPT permittivity and Born charges with their ground state (12 atoms, 160 k-points, further k-points of its own for the field's response): 1.8 min on 16 vCPUs (Intel Xeon).", "phonopy, phonon spectrum and thermal properties from given force constants (12 atoms): 8 s on 4 vCPUs (Intel Xeon).", "phonopy, phonon density of states from given force constants (12 atoms): 4 s on 4 vCPUs (Intel Xeon).", "phonopy, phonon dispersion from given force constants (12 atoms): 2 s on 4 vCPUs (Intel Xeon).", "Together these used 16 vCPU-hours."]}}